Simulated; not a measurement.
{"formula": "Mg2Pt3Al2", "space_group": "R-3m", "property": "optical response and colour of a metal", "method": {"name": "r²SCAN", "program": "dft", "known_error": "In our tests on 21 metals, its reflectance near 633 nm missed the measured one by 4 percentage points in the median, but by 19 to 28 in copper, TiN and AuAl₂, and in an earlier test by 38 in VN."}, "notes": ["The spectrum is that of independent particles, without local fields or spin–orbit coupling. The free electrons' damping isn't calculated, but taken as 0.1 eV. The transitions between bands are smeared by 0.1 eV, and their lifetimes, which would smooth peaks and dips, are left out.", "A reflectance is a flat surface's at normal incidence, and the colour is that of its mirror reflection in daylight. They and ε are means over polarisations. The film is free-standing and has that mean ε, and the sunlight is AM1.5G. The sphere is far smaller than the wavelength, and a value for a range is a mean over photon energy.", "The lowest plasmon is taken as the first energy at which ε₁ rises through zero with an ε₂ under 2, or under 5 if that zero is sharp. The strongest peak of energy loss can lie far higher. Over 8 eV ε₁ often grazes zero, so the plasmon can be many eV wide, and another zero could have counted. Its energy hasn't been tested against measurement."], "structure": {"cell": {"a": 4.293, "c": 21.481}, "sites": [["Mg", "6c", 0, 0, 0.13], ["Pt", "3a", 0, 0, 0], ["Pt", "6c", 0, 0, 0.2593], ["Al", "6c", 0, 0, 0.3823]], "relaxed_in": "r²SCAN", "starting_structure": "a calculated one from the Alexandria database"}, "values": {"unscreened_plasma_energy_of_free_electrons_eV": 5.41, "least_unscreened_plasma_energy_over_polarisations_eV": 2.21, "polarisation_of_plasmon_and_onset": "across c", "lowest_plasmon_eV": 16.85, "interband_onset_eV": null, "reflectance_percent": {"450 nm": 54, "550 nm": 65, "633 nm": 63, "650 nm": 63}, "permittivity_at_633_nm": {"ε1": -5.2, "ε2": 25}, "interband_ε2": {"0.5 eV": 44, "0.75 eV": 18, "1 eV": 20, "1.25 eV": 15, "1.5 eV": 16, "2 eV": 24, "3 eV": 8.2, "5 eV": 5.6}, "plasmonic_quality_−ε1/ε2_at_633_nm": 0.2, "colour_CIELAB": {"L*": 84, "a*": -3, "b*": 8, "C*": 9}, "sunlight_absorbed_by_an_opaque_piece_percent": 38, "daylight_through_a_10_nm_film_percent": 23, "width_of_hyperbolic_range_eV": 0.0, "absorption_of_a_small_sphere_in_water_um2_per_um3": {"400 to 700 nm": 21, "700 to 1350 nm": 5.6}, "mean_interband_ε2_from_800_to_2500_nm": 20}, "ground_state": {"method": "r²SCAN", "program": "dft", "energy_above_hull_meV_per_atom": 0, "magnetic_order": "none"}, "notes_on_the_results": {"notes": ["The free electrons' plasma energy is 5.41 eV (6.4 across c and 2.2 along c). The plasmon is given for light polarised across c, where the crystal conducts best. That polarisation's ε₁ first rises through zero at 1.43 eV, but with an ε₂ of 14 that is too damped to count as a plasmon. The lowest zero that is sharp, or has little loss, is the plasmon at 16.85 eV.", "Up to 8 eV, the mean ε₂ of the transitions between bands has local peaks of 44 at 0.5 eV, 30 at 1.8 eV and 9.3 at 3.8 eV. For light polarised across c, the ε₂ of the transitions between bands is already over 1 at 0.3 eV, the lowest energy that is looked at, so no onset is given. A clear window, in which it stays under 1 just above the plasmon, is looked for only where the plasmon lies under 5 eV.", "At 633 nm, by axis, ε is −11 + 22i across c and 5.5 + 33i along c. Depending on the polarisation, it reflects 66% across c and 59% along c, a contrast of 7 points.", "The absorption of a small sphere of it in water has no strong, clear peak between 0.5 and 5 eV, but rises to 78 μm² per μm³ by 5 eV. The sphere's plasmon needs ε₁ near −3.5 and a small ε₂.", "From 0.3 eV, the lowest energy that is looked at, to 1.42 eV, ε₁ is negative for one polarisation and positive for another, and that is the widest of several such stretches. But to count as hyperbolic it has to be larger in size than ε₂ in both, and no such range is 0.05 eV wide. Within that stretch it comes nearest at 0.88 eV, where ε is −40 + 18i across c and 20 + 26i along c."]}, "run_times": {"this_property": ["r²SCAN single point with independent-particle optics (7 atoms, 500 k-points, 91 bands, k·p interpolation between the k-points): 53 s on 4 vCPUs (AMD EPYC)."]}}